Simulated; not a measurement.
{"formula": "Sc3SnCN", "space_group": "P-3m1", "property": "electric field gradients and quadrupole couplings", "method": {"name": "r²SCAN", "program": "dft", "known_error": "In our tests on 74 crystals, none a known magnet or with a U, 83 quadrupole couplings lay typically 10% from the measured ones, but small ones can be far off, and in four salts with nearly degenerate d orbitals Fe's Mössbauer splittings were mostly 1.6 to 3 times too large."}, "notes": ["The gradients are for atoms at rest. Vzz is the tensor's principal value of largest size. A coupling is the size of eQVzz/h, for the isotope's tabulated quadrupole moment Q (Stone, IAEA, INDC(NDS)-0833, 2021). A site's number counts its element's sites in the structure's order.", "Spin–orbit coupling is left out, which can move the gradients at and beside Sn. In our tests it moved some heavy elements' by next to nothing, and Bi's in Bi₂Se₃ by over half.", "The gradients are those of the magnetic state, whose order, uneven filling of the orbitals or slight distortion can give a site a gradient or an asymmetry that the structure's symmetry forbids. Where it makes a site's atoms differ, the largest is given. An NQR line leaves out the hyperfine field of that order, which would split it."], "caution": "Some of these results are doubtful; see the notes after them.", "values": {"sites": {"Sc1": {"Vzz_1e21_V_per_m2": 0.22, "asymmetry": 0.0, "Vzz_axis": "along c", "isotope": "45Sc", "quadrupole_coupling_size_MHz": 1.16, "highest_NQR_line_MHz": 0.248}, "Sc2": {"Vzz_1e21_V_per_m2": -1.51, "asymmetry": 0.0, "Vzz_axis": "along c", "isotope": "45Sc", "quadrupole_coupling_size_MHz": 8.01, "highest_NQR_line_MHz": 1.72}, "Sc3": {"Vzz_1e21_V_per_m2": 1.28, "asymmetry": 0.0, "Vzz_axis": "along c", "isotope": "45Sc", "quadrupole_coupling_size_MHz": 6.83, "highest_NQR_line_MHz": 1.46}, "Sc4": {"Vzz_1e21_V_per_m2": 3.23, "asymmetry": 0.0, "Vzz_axis": "along c", "isotope": "45Sc", "quadrupole_coupling_size_MHz": 17.2, "highest_NQR_line_MHz": 3.68}, "Sn": {"Vzz_1e21_V_per_m2": -37.2, "asymmetry": 0.0}, "C": {"Vzz_1e21_V_per_m2": 0.21, "asymmetry": 0.0}, "N": {"Vzz_1e21_V_per_m2": 0.13, "asymmetry": 0.0, "isotope": "14N", "quadrupole_coupling_size_MHz": 0.066, "highest_NQR_line_MHz": 0.05}}}, "structure": {"cell": {"a": 3.298, "c": 20.179}, "sites": [["Sc", "1a", 0, 0, 0], ["Sc", "1b", 0, 0, 0.5], ["Sc", "2d", "1/3", "2/3", 0.1213], ["Sc", "2d", "1/3", "2/3", 0.3739], ["Sn", "2c", 0, 0, 0.2438], ["C", "2d", "1/3", "2/3", 0.5715], ["N", "2d", "1/3", "2/3", 0.9343]], "relaxed_in": "r²SCAN", "starting_structure": "a calculated one from the Open Quantum Materials Database"}, "ground_state": {"method": "r²SCAN", "program": "dft", "energy_above_hull_meV_per_atom": 80, "magnetic_order": "ferromagnetic", "kind_of_order_is_decided_in_this_method": false}, "notes_on_the_results": {"notes": ["At Sn, C and N, a coarser mesh of k-points may change the gradient by up to a quarter, or by 0.04 × 10²¹ V/m² where it is small.", "The remaining notes are on the crystal's structure and ground state.", "The magnetic order is undecided, since no order with opposed spins was tried. DFT often gives a metal weak moments that the real one lacks, so this one's may not be real."]}, "run_times": {"this_property": ["r²SCAN single point with electric field gradients, 2 runs (12 atoms, spin-polarised): 22 s (450 k-points) and 56 s (1,444 k-points) on 16 vCPUs."]}}